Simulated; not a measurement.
{"step": "In–H + H on an anion → bare In + H₂, in a cell of charge +1", "site": "a dangling bond on In, backed by two As and two O", "place": "1.0 Å into the InAs from interface 1, the upper cation-terminated (001) face of InAs under Al₂O₃", "stack": "Al₂O₃ on In-terminated InAs(001)", "series": ["H that takes the H off one passivated site (at H100, a dangling bond on In, backed by two As and two O) in a stack of Al₂O₃ on In-terminated InAs(001), by that H", "the step X–H + H on an anion → bare X + H₂, in a cell of charge +1 (X is the site's own atom), at the dangling bonds in a stack of Al₂O₃ on In-terminated InAs(001)"], "model": "The clean cell has 256 atoms and is 12.2 × 12.2 Å in the plane. It repeats 16 Å of InAs and 13 Å of amorphous Al₂O₃, with no vacuum. The cell is a periodic stack of 16 Å of InAs(001), at its own r²SCAN lattice in the plane, and 13 Å of amorphous Al₂O₃, of about 3.2 g/cm³. The channel's two faces have 34 In–O and 2 In–H bonds. The film has just enough oxygen to close every shell. The learned potentials NEP89 and PET-MAD melted the film and cooled it over about 140 ps, with restraints that kept the faces' chosen bonds, the layers and a small dipole, and kept it from crystallising. It was chosen from several such quenches for a clean gap and a weak field in the channel, in r²SCAN. r²SCAN made and undid 24 defects in it, to let it settle, and relaxed its atoms and its period. A real interface has many local structures, and this is only one model.", "method": "Plane-wave PAW DFT in our DFT code, with waves that fade out about a cutoff of 510 eV and end at 561, the one k-point (¼, ¼, ¼) and 0.01 eV of Gaussian smearing. A model of springs sketched routes for this step, with its possible partners and the sides from which they meet. A learned potential followed those, and proposed 4 routes. The meta-GGA r²SCAN took a single point at each one's top, and relaxed the ends of each, with all atoms free in a fixed lattice. It ran a climbing-image nudged elastic band of five inner images on 1 of them. The screened hybrid HSE06 then relaxed that route's ends and band again. The values in the double range-separated hybrid HISS are single points on HSE06's structures. A charge's periodic images are removed by this study's own solution of Komsa and Pasquarello's model for layered dielectrics. A band edge is the bulk's in the same functional, lined up by the potential in its layer. Every functional's start, top and end were solved with a search for lower electronic states. This is one step at one site of one model, and another mechanism can be lower. The energies have no vibrations, tunnelling or temperature.", "known_errors": "Against 10 measured activation energies of H₂'s reaction with dangling bonds and of the H's loss, with zero-point terms, HSE06 was 0.35 eV off on average (16% of their size). That missed our marks, but beat predicting no change between like cases. The others' mean misses were: HISS 0.36 eV (17%), r²SCAN 0.39 eV (18%). At the Si and Ge of a channel, its barriers counted from H₂ in the gas were on average 0.33 eV too low (21%), and its energies to free an H atom 0.48 eV too high (18%). Some of the measured barriers count from H₂ dissolved in the oxide, which could move that first error by 0.1 eV (6%) either way. Those are all in Si, SiGe, SiC or SiO₂, and no other material's, passivant's or step's energy was checked. This stack's HSE06 barrier for holes from InAs into amorphous Al₂O₃, as a mean over its interfaces, is 0.59 eV (22%) under the median of 2 laboratories' measurements. This stack's HSE06 barrier for electrons from the valence edge of InAs into amorphous Al₂O₃, as a mean over its interfaces, is 0.10 eV (3%) under the median of 2 laboratories' measurements. In 162 cases drawn at random, a wider search from another seed found a top over 0.1 eV lower in r²SCAN for 11, by up to 1.05 eV (65% of its barrier). In 124 cases, VASP's r²SCAN barrier on the same structures differed by 0.01 eV on average (0.9%).", "notes": ["In HSE06 and r²SCAN an atom over 5 Å away moves by over 0.4 Å between the ends, so the energies may include a change in the stack itself.", "In r²SCAN another route's start, with the reactants placed otherwise, lies 0.60 eV under this one's, so the barrier from there is that much higher.", "The two paths differ in whether In87–O99 changes, so some of the functionals' spread may come from that."], "conventions": "The reaction energy is the end's less the start's. Each is this route's own local minimum, with the reactants or the products side by side, and their lowest form can lie well under it. Atoms keep their numbers in the clean stack, but for added ones and the site's own H, which follow those, and z runs across the layers. Each near atom is given in one periodic image, so a bond may cross the cell's edge. An IAO charge is an atom's charge in our DFT code's intrinsic atomic orbitals. This thin cell's gap is wider than the bulk's, so it can hold a carrier on atoms that it would leave in a thick layer.", "bonds_in_HSE06": {"broken": ["As76–In87", "In87–O167", "In88–H257", "O99–H258", "Al192–O212", "Al200–H257"], "formed": ["In87–O99", "In87–O228", "Al134–O172", "Al136–O189", "O137–Al200", "O148–Al191", "O180–Al240", "H257–H258"]}, "barrier_eV": {"HSE06": 0.03, "HISS": 0.02, "r²SCAN": 0.04}, "reverse_barrier_eV": {"HSE06": 1.02, "HISS": 0.84, "r²SCAN": 1.25}, "reaction_energy_eV": {"HSE06": -0.99, "HISS": -0.82, "r²SCAN": -1.2}, "agreement_of_the_functionals": {"spread_of_the_barrier": "0.02 eV, where HSE06's barrier is 0.03 eV", "all_give_the_reaction_energy_one_sign": true}, "paths": {"HSE06": {"distance_along_it_angstrom": [0.0, 0.6, 2.06, 3.6, 4.69, 6.32, 7.52], "uncorrected_energy_eV": [0.0, 0.03, -0.38, -0.87, -0.87, -0.94, -0.95], "lengths_angstrom": {"As76–In87": [2.64, 2.65, 2.68, 2.69, 2.71, 3.12, 3.1], "In87–O99": [2.51, 2.51, 2.38, 2.27, 2.26, 2.21, 2.18], "In87–O167": [2.25, 2.26, 2.27, 2.3, 2.3, 2.52, 2.94], "In87–O228": [3.64, 3.59, 3.44, 3.37, 3.24, 2.23, 2.2], "In88–H257": [1.84, 1.79, 2.08, 2.91, 2.71, 2.72, 2.77], "O99–H258": [0.97, 0.97, 1.42, 2.0, 2.73, 2.71, 2.06], "Al134–O172": [2.87, 2.89, 2.97, 2.98, 2.9, 2.1, 2.06], "Al136–O189": [2.78, 2.76, 2.7, 2.74, 2.7, 2.28, 2.14], "O137–Al200": [3.01, 2.84, 2.24, 2.44, 2.34, 2.06, 2.04], "O148–Al191": [2.91, 2.75, 2.34, 2.4, 2.35, 2.18, 2.16], "O180–Al240": [2.83, 2.8, 2.74, 2.79, 2.75, 2.39, 2.25], "Al192–O212": [2.06, 2.06, 2.07, 2.09, 2.09, 2.32, 2.52], "Al200–H257": [1.88, 2.23, 3.09, 3.87, 3.24, 3.36, 3.9], "H257–H258": [1.96, 1.63, 0.83, 0.75, 0.75, 0.75, 0.75]}}, "r²SCAN": {"distance_along_it_angstrom": [0.0, 0.66, 1.59, 2.69, 3.35, 4.34, 5.15], "uncorrected_energy_eV": [0.0, 0.05, -0.2, -0.84, -0.95, -1.1, -1.16], "lengths_angstrom": {"As76–In87": [2.65, 2.66, 2.68, 2.71, 2.76, 3.1, 3.1], "In87–O167": [2.25, 2.27, 2.27, 2.33, 2.34, 2.43, 2.57], "In87–O228": [3.55, 3.48, 3.42, 3.25, 3.06, 2.32, 2.22], "In88–H257": [1.85, 1.8, 1.9, 2.43, 2.7, 2.79, 2.82], "O99–H258": [0.97, 0.98, 1.13, 1.84, 1.96, 2.0, 2.01], "Al134–O172": [2.8, 2.82, 2.88, 2.89, 2.82, 2.33, 2.07], "Al136–O189": [2.74, 2.72, 2.7, 2.68, 2.66, 2.5, 2.17], "O137–Al200": [3.02, 2.83, 2.52, 2.39, 2.32, 2.1, 2.05], "O148–Al191": [2.92, 2.75, 2.53, 2.37, 2.33, 2.22, 2.18], "O180–Al240": [2.8, 2.76, 2.73, 2.71, 2.7, 2.56, 2.27], "Al192–O212": [2.06, 2.07, 2.07, 2.11, 2.12, 2.24, 2.37], "Al200–H257": [1.86, 2.25, 2.84, 3.4, 3.76, 3.97, 4.02], "H257–H258": [2.0, 1.64, 1.06, 0.75, 0.75, 0.75, 0.75]}}}, "hydrogen's_vibrations_in_r²SCAN": {"moving_atoms_with_all_others_held": ["H257", "H258"], "harmonic_modes_per_cm": {"start": [707, 915, 961, 1075, 1435, 3498], "top": [500, 677, 867, 952, 1600, 3417], "end": [347, 378, 432, 567, 612, 4262]}, "note": "The top's unstable mode needs atoms that are held here, so it isn't among these, and the top's zero-point term keeps a mode too many.", "zero_point_energy_to_add_eV": {"barrier": {"H": -0.036, "D": -0.025}, "reverse_barrier": {"H": 0.088, "D": 0.062}, "reaction_energy": {"H": -0.124, "D": -0.087}}}, "rates": {"about": "Estimates as (kT/h) exp(−barrier/kT), with any zero-point term above, and with no entropy or tunnelling. They are for atoms that already lie as at that end, so the supply of a reactant isn't in them. A barrier under 0.15 eV has none, nor has a path with no top between its ends, or an end that is held or that lies over a dip. The isotope ratio is from the harmonic partition functions of the modes above. An error of 0.1 eV is a factor of 18 at 125 °C, and of 6 at 400 °C.", "reverse at 125 °C": {"log10_per_second": {"HSE06": -1.1, "HISS": 1.2, "r²SCAN": -4.0}, "spread_in_decades": 5.2, "rate_over_that_with_D_for_every_moving_H": 0.7}, "reverse at 400 °C": {"log10_per_second": {"HSE06": 4.9, "HISS": 6.2, "r²SCAN": 3.1}, "spread_in_decades": 3.1, "rate_over_that_with_D_for_every_moving_H": 0.9}}, "electrons_in_HSE06": {"gap of InAs, eV": 0.25, "start": {"iao_charges": {"H257": -0.22, "H258": 0.4, "In88": 0.63, "O99": -0.75}}, "top": {"iao_charges": {"H257": -0.23, "H258": 0.4, "In88": 0.58, "O99": -0.76}}, "end": {"iao_charges": {"H257": -0.02, "H258": 0.05, "In88": 0.77, "O99": -0.9}}}, "ends_in_HSE06": {"start": [{"atom": "H257", "bonds_angstrom": {"In88": 1.841, "Al200": 1.882}, "bond_angles_degrees": [103.9]}, {"atom": "H258", "bonds_angstrom": {"O99": 0.967}}, {"atom": "In88", "bonds_angstrom": {"H257": 1.841, "O91": 2.189, "O227": 2.464, "As80": 2.602, "As79": 2.628}}, {"atom": "O99", "bonds_angstrom": {"H258": 0.967, "Al185": 1.813, "Al200": 1.871}, "bond_angles_degrees": [104.6, 112.2, 113.8]}], "end": [{"atom": "H257", "bonds_angstrom": {"H258": 0.749}}, {"atom": "H258", "bonds_angstrom": {"H257": 0.749}}, {"atom": "In88", "bonds_angstrom": {"O91": 2.137, "O227": 2.28, "As79": 2.571, "As80": 2.655}, "bond_angles_degrees": [80.4, 88.6, 90.2, 120.1, 137.9, 142.9]}, {"atom": "O99", "bonds_angstrom": {"Al185": 1.783, "Al200": 1.791, "In87": 2.175}, "bond_angles_degrees": [96.4, 106.9, 136.1]}]}, "near_atoms_in_HSE06_angstrom": {"start": {"H258": [-0.19, 0.24, -0.08], "O99": [-0.43, -0.18, 0.76], "H257": [1.61, -0.51, 0.1], "Al200": [1.09, 0.0, 1.83], "Al185": [-1.91, 0.52, 1.54], "O227": [1.4, 1.71, 1.53], "In88": [2.48, 0.98, -0.56], "In87": [-1.62, -2.27, 0.01], "As79": [0.52, 2.33, -1.66], "O92": [-2.38, 1.86, 0.49], "O167": [-2.61, -1.07, 1.63], "As76": [-2.78, -0.66, -1.72], "In71": [-1.03, 0.78, -3.17], "O126": [2.82, -0.44, 2.08], "O137": [-1.38, 1.32, 2.95], "O148": [0.41, -0.52, 3.38], "In85": [-1.07, 3.64, 0.07], "O228": [1.19, -2.93, 2.22], "As77": [0.36, -3.6, -1.36], "Al247": [2.81, -2.24, 2.11], "In72": [2.07, -2.22, -2.98], "As80": [3.96, -0.76, -1.8], "O91": [4.14, 1.73, 0.65], "Al151": [3.88, 0.97, 2.22], "As63": [0.56, -0.75, -4.61], "Al192": [-3.85, -2.31, 2.09], "O89": [3.91, -2.98, 1.07], "O172": [3.1, -2.41, 3.83], "Al134": [1.35, -4.5, 2.94], "O212": [-4.37, -0.96, 3.56], "Al191": [2.26, -1.76, 5.25], "Al136": [3.1, 5.68, 3.0], "O180": [2.33, -5.28, 4.23], "Al240": [4.29, -3.3, 4.75], "O189": [4.86, -4.81, 4.28]}, "top, those over 0.1 Å from the start": {"H258": [0.0, 0.0, 0.0], "O99": [-0.37, -0.29, 0.85], "H257": [1.55, -0.48, -0.14], "Al200": [1.05, 0.06, 1.97], "O126": [2.77, -0.44, 2.0], "O148": [0.46, -0.54, 3.5]}, "end, those over 0.1 Å from the start": {"H258": [0.36, -0.52, -0.94], "O99": [-0.24, -0.47, 1.04], "H257": [0.79, -0.76, -1.5], "Al200": [0.81, 0.32, 2.25], "Al185": [-1.74, 0.39, 1.48], "O227": [1.41, 1.87, 1.54], "In88": [2.37, 1.26, -0.44], "In87": [-0.8, -2.52, 0.55], "As79": [0.48, 2.45, -1.73], "O92": [-2.23, 1.84, 0.6], "O167": [-2.78, -0.89, 1.99], "As76": [-2.52, -0.82, -1.4], "In71": [-1.09, 0.71, -3.04], "O126": [2.52, -0.34, 1.92], "O137": [-0.92, 1.22, 2.85], "O148": [0.58, -0.67, 3.76], "In85": [-0.95, 3.7, 0.12], "O228": [0.93, -2.99, 1.81], "As77": [0.55, -3.74, -1.44], "Al247": [2.52, -2.13, 1.87], "In72": [2.15, -2.26, -3.03], "As80": [3.76, -0.67, -1.61], "Al151": [3.77, 0.96, 2.17], "Al192": [-3.77, -2.32, 1.96], "O89": [3.8, -2.8, 1.03], "O172": [2.58, -2.7, 3.61], "Al134": [1.47, -4.32, 2.99], "O212": [-4.79, -0.92, 3.78], "Al191": [1.98, -1.68, 5.06], "Al136": [3.42, 5.93, 3.09], "O180": [2.39, -5.14, 4.4], "Al240": [3.92, -3.5, 4.59], "O189": [4.78, -4.92, 4.01]}}, "run_times": ["r²SCAN relaxation in our DFT code (256 atoms): 126 s on 16 vCPUs (AMD EPYC).", "r²SCAN single point with a search for lower states in our DFT code, 4 runs (256 to 257 atoms): 169 to 378 s each on 32 vCPUs (AMD EPYC 9755, Intel Xeon).", "sketches of the reaction's routes from a model of springs: 5 s on 2 vCPUs (AMD EPYC).", "searches for saddles and their ends with a learned potential, and not DFT (257 atoms): 37 s on one shared H100.", "r²SCAN single point in our DFT code, 4 runs (257 atoms): 124 to 494 s each on 16 vCPUs (AMD EPYC 9755, Intel Xeon).", "r²SCAN relaxation of a reaction's end in our DFT code, 8 runs (257 atoms): 165 to 715 s each on 16 vCPUs (AMD EPYC, AMD EPYC 9755, Intel Xeon).", "r²SCAN elastic band in our DFT code (257 atoms): 1,094 s on 32 vCPUs (AMD EPYC).", "r²SCAN relaxation of a reaction's end in our DFT code (255 atoms): 22 s on one H100.", "r²SCAN single point with a search for lower states in our DFT code (255 atoms): 17 s on one H100.", "HSE06 relaxation in our DFT code (256 atoms): 28 s on one H100.", "HSE06 single point with a search for lower states in our DFT code (256 atoms): 52 s on one H200.", "HSE06 relaxation of a reaction's end in our DFT code, 2 runs (257 atoms): 398 to 687 s each on 32 vCPUs (AMD EPYC).", "HSE06 elastic band in our DFT code (257 atoms): 160 s on one H100.", "HSE06 single point with a search for lower states in our DFT code, 4 runs (255 to 257 atoms): 50 to 51 s each on one H100.", "HSE06 relaxation of a reaction's end in our DFT code (255 atoms): 42 s on one H100.", "HISS single point with a search for lower states in our DFT code, 4 runs (255 to 257 atoms): 63 to 64 s each on one H100.", "HISS single point with a search for lower states in our DFT code (256 atoms): 79 s on one H200.", "r²SCAN displacements of hydrogen in our DFT code, 3 runs (257 atoms): 642 to 907 s each on 16 vCPUs (Intel Xeon)."]}